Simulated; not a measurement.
{"formula": "La4RuAg3", "space_group": "P4/mmm", "property": "magnetic ground state among collinear orders", "method": {"name": "r²SCAN", "program": "dft", "known_error": "On metals with no moment on V to Ni or in an f shell in our tests, it told rightly whether a magnet has a net moment or is an antiferromagnet in 4 of 7, gave moments to 7 of 18 that have no magnetic order, and made weak magnets' moments several times too large. Its competing phases and elements may have used any of our builds. Put on one zero, their energies agreed within 0.13 meV per atom in nine of ten, but about one magnetic run in fifty ended in another state."}, "notes": ["The moments are spins alone, and a site's is that within a sphere whose radius is about 0.4 of its atom's shortest bond.", "A label such as La1 counts that element's sites, in the structure's order."], "caution": "Some of these results are doubtful; see the notes after them.", "structure": {"cell": {"a": 3.653, "c": 15.759}, "sites": [["La", "2g", 0, 0, 0.1077], ["La", "2g", 0, 0, 0.3703], ["Ru", "1c", 0.5, 0.5, 0], ["Ag", "1d", 0.5, 0.5, 0.5], ["Ag", "2h", 0.5, 0.5, 0.2437]], "relaxed_in": "r²SCAN", "starting_structure": "a calculated one from the Alexandria database"}, "values": {"magnetic_order": "antiferromagnetic", "kind_of_order_is_decided_in_this_method": false, "net_moment_μB_per_formula_unit": 0.0, "site_moments_μB": {"La1": [0.04, -0.04], "La2": [0.05, -0.05], "Ru": [0.43, -0.43]}, "list_of_orders": [{"order": "parallel spins", "energy_meV_per_magnetic_atom": 0}, {"order": "the ground state's order (spins opposed in none of the Ru–Ru pairs at 3.65 Å and all at 15.76 Å)", "energy_meV_per_magnetic_atom": 0.5}, {"order": "spins opposed in half of the Ru–Ru pairs at 3.65 Å and all at 15.76 Å (0.2 μB on Ru)", "energy_meV_per_magnetic_atom": 10.8}, {"order": "spins opposed in half of the Ru–Ru pairs at 3.65 Å and none at 15.76 Å (0.2 μB on Ru)", "energy_meV_per_magnetic_atom": 15.1}]}, "ground_state": {"method": "r²SCAN", "program": "dft", "energy_above_hull_meV_per_atom": 68}, "notes_on_the_results": {"notes": ["By their coarse meshes of k-points, the list's energies can be several meV off.", "The magnetic order is undecided, since the lowest states are too close to rank with confidence. One of them has a net moment of 0.5 μB per formula unit, and the values are for another. Spins are parallel out to 15.50 Å, and opposed in all of the Ru–Ru pairs at 15.76 Å and in all at 16.18 Å. The spins form alternating (001) layers, 15.8 Å apart. DFT often gives a metal weak moments that the real one lacks, so this one's may not be real.", "This is the lowest state found from eight collinear starts. The list's distances and energies, per Ru, are from rougher runs with fewer k-points, on the structure relaxed from parallel spins. With the full k-points, and relaxed only where that promised a gain, this state lies 1.0 meV per Ru below parallel spins. Relaxing this order promised next to no gain, so its structure is the one to which the parallel start relaxed. The list leaves out the state without moments, which lies at +15.3.", "The ground state leaves out spin–orbit coupling, which is strong on Ru, and can change or remove the moments, and with them the order and any gap."]}}